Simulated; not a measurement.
{"formula": "Fe5Co2", "space_group": "C2/m", "property": "electric field gradients and quadrupole couplings", "method": {"name": "r²SCAN", "program": "dft", "known_error": "In our tests on 74 crystals, none a known magnet or with a U, 83 quadrupole couplings lay typically 10% from the measured ones, but small ones can be far off, and in four salts with nearly degenerate d orbitals Fe's Mössbauer splittings were mostly 1.6 to 3 times too large."}, "notes": ["The gradients are for atoms at rest. Vzz is the tensor's principal value of largest size. A coupling is the size of eQVzz/h, for the isotope's tabulated quadrupole moment Q (Stone, IAEA, INDC(NDS)-0833, 2021). A site's number counts its element's sites in the structure's order.", "The gradients are those of the magnetic state, whose order, uneven filling of the orbitals or slight distortion can give a site a gradient or an asymmetry that the structure's symmetry forbids. Where it makes a site's atoms differ, the largest is given. An NQR line leaves out the hyperfine field of that order, which would split it.", "The remaining notes are on the crystal's structure and ground state.", "r²SCAN puts the magnetic metals Cr, Fe and Co too low in energy beside many of their compounds, so one that has been made can seem unstable, most of all where that element is among its competing phases.", "r²SCAN can give a metal moments that are too large, or that the real one lacks, and can choose the wrong order."], "caution": "Some of these results are doubtful; see the notes after them.", "values": {"sites": {"Fe1": {"Vzz_1e21_V_per_m2": 2.35, "asymmetry": 0.52}, "Fe2": {"Vzz_1e21_V_per_m2": 0.98, "asymmetry": 0.51}, "Fe3": {"Vzz_1e21_V_per_m2": 1.11, "asymmetry": 0.04}, "Co": {"Vzz_1e21_V_per_m2": -1.48, "asymmetry": 0.09, "Vzz_axis": "at 36° to its shortest bond (to Fe)", "isotope": "59Co", "quadrupole_coupling_size_MHz": 15.0, "highest_NQR_line_MHz": 3.22}}}, "structure": {"cell": {"a": 8.995, "b": 2.836, "c": 6.362, "beta": 98.18}, "sites": [["Fe", "2a", 0, 0, 0], ["Fe", "4i", 0.143, 0, 0.4232], ["Fe", "4i", 0.425, 0, 0.2849], ["Co", "4i", 0.2862, 0, 0.8594]], "relaxed_in": "r²SCAN", "starting_structure": "a calculated one from the Alexandria database"}, "ground_state": {"method": "r²SCAN", "program": "dft", "energy_above_hull_meV_per_atom": 29, "magnetic_order": "ferromagnetic"}, "notes_on_the_results": {"notes": ["By Löwdin's projections, Co's d orbitals hold 7.75 electrons, and dxy + dx²−y² − (dxz + dyz)/2 − dz² is −0.04, with z along the axis of Vzz. These counts move charge from anions to cations, so they compare only between sites with like neighbours, and to about 0.03 electron. A positive imbalance makes Vzz more positive, but uneven p orbitals, which aren't counted, often outweigh it.", "At Fe1, Fe2 and Fe3, a coarser mesh of k-points may change the gradient by up to a quarter, or by 0.04 × 10²¹ V/m² where it is small.", "The remaining notes are on the crystal's structure and ground state.", "The crystal lies 29 meV per atom above another structure of this formula, one from Alexandria in space group R-3m."]}, "run_times": {"this_property": ["r²SCAN single point with electric field gradients, 2 runs (7 atoms, spin-polarised): 96 s (2,420 k-points) and 3.1 min (5,400 k-points) on 16 vCPUs (AMD EPYC).", "r²SCAN single point (7 atoms, 1,152 k-points, spin-polarised): 53 s on 16 vCPUs (AMD EPYC).", "Together these used 89 vCPU-minutes."]}}